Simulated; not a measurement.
{"formula": "LuN", "space_group": "Fm-3m", "property": "the band gap in LAK, TASK, mTASK or HLE17, semilocal stand-ins for a hybrid", "method": {"name": "a meta-GGA made for gaps, starting from the crystal as relaxed in r²SCAN", "program": "VASP 6.6.1", "settings": {"functional": "mTASK"}, "run_in": "mTASK", "in_general": "Each meta-GGA is self-consistent on the ground state's structure and magnetic order, without spin–orbit coupling. In our tests against measured gaps, mean errors for s–p semiconductors and wide-gap insulators were: TASK +0.1 and −0.5 eV, mTASK +0.4 and +0.5, LAK −0.2 and −2.4, HLE17 −0.3 and −1.7, and r²SCAN −0.6 and −2.5. All were low for oxides with empty d shells, and TASK averaged −0.7 in oxides and fluorides. VASP gives the levels, and our own scripts find the band edges. Any check in GPAW calls Libxc through a wrapper of our own for LAK and HLE17, and makes some of its PAW files afresh."}, "values": {"band_gap_in_mTASK_in_eV": 0.85, "excess_of_the_least_direct_gap_over_the_band_gap_in_mTASK_in_eV": 0.75}, "structure": {"cell": {"a": 4.737}, "sites": [["Lu", "4a", 0, 0, 0], ["N", "4b", 0.5, 0.5, 0.5]], "relaxed_in": "r²SCAN", "starting_structure": "a measured one from the Crystallography Open Database"}, "notes_on_the_results": {"notes": ["Band gap in mTASK, by VASP, on the structure that r²SCAN gave: 0.85 eV, indirect, from Γ to X. The least direct gap is 1.60 eV, at X.", "Band gap in r²SCAN itself, by our DFT code in the ground state: 0.20 eV, indirect, from Γ to X."]}, "run_times": {"this_calculation": ["VASP, mTASK ground state and band-edge search (2 atoms, 9×9×9 k-mesh): 58 s on 16 vCPUs (AMD EPYC)."]}}